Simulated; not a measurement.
{"formula": "Bi2ZnS4", "space_group": "C2/m", "property": "infrared spectrum", "method": {"name": "r²SCAN, from the harmonic vibrations at Γ and the Born charges", "program": "dft", "known_error": "In our tests of r²SCAN on 200 measured infrared and Raman lines of 41 crystals, half of the frequencies were within 1.6% and nine in ten within 7%, soft ones worst, but no intensity was compared with a measurement."}, "notes": ["By symmetry, the optical modes are 12Ag + 6Bg, seen in Raman spectra alone; and 7Au + 14Bu, seen in infrared spectra alone.", "Only a few kinds of bond are examined in naming a mode's motion, so it may also stretch others.", "The lines are at their harmonic, transverse frequencies, and a negative one is imaginary. Stability away from Γ wasn't calculated. Intensities are areas, averaged over directions and for a mole of the formula as it's written. A relative one has the largest as 100, and is null where symmetry forbids the line. Brackets give the direction of the field that is absorbed. Only the main shares of the kinetic energy are given.", "The values leave out spin–orbit coupling.", "The remaining notes are on the crystal's structure and ground state.", "Without spin–orbit coupling, the gap in r²SCAN of a compound of Pb, Bi or Po can be far wider than the real one, as it is in PbTe and Bi₂Te₃.", "With spin–orbit coupling a gap in r²SCAN is usually too narrow, so it needn't be nearer the real one than the gap without."], "caution": "Some of these results are doubtful; see the notes after them.", "structure": {"cell": {"a": 12.78, "b": 3.99, "c": 14.508, "beta": 115.72}, "sites": [["Bi", "4i", 0.2229, 0, 0.3714], ["Bi", "4i", 0.3514, 0, 0.136], ["Zn", "2a", 0, 0, 0], ["Zn", "2c", 0, 0, 0.5], ["S", "4i", 0.0097, 0, 0.1622], ["S", "4i", 0.153, 0, 0.6661], ["S", "4i", 0.335, 0, 0.9515], ["S", "4i", 0.3935, 0, 0.5573]], "relaxed_in": "r²SCAN", "starting_structure": "a calculated one from the Open Quantum Materials Database"}, "values": {"infrared_active_lines": 21, "strongest_line_cm-1": null, "as_calculated_for_the_unstable_structure": {"strongest_line_cm-1": 80, "its_intensity_km_per_mol": 926, "total_intensity_km_per_mol": 4821, "highest_polar_longitudinal_frequency_cm-1": 343, "lines": [{"frequency_cm-1": -84, "symmetry": "Au (∥ b)", "relative_intensity": 77, "raman_active": false, "kinetic_energy": "Zn 67%, S 33%"}, {"frequency_cm-1": -76, "symmetry": "Au (∥ b)", "relative_intensity": 66, "raman_active": false, "kinetic_energy": "Zn 61%, S 39%", "motion": "stretches Zn–S"}, {"frequency_cm-1": -45, "symmetry": "Bu (⊥ b)", "relative_intensity": 56, "raman_active": false, "kinetic_energy": "Zn 69%, S 24%"}, {"frequency_cm-1": -24, "symmetry": "Bu (⊥ b)", "relative_intensity": 16, "raman_active": false, "kinetic_energy": "Zn 72%, S 18%", "motion": "stretches Zn–S"}, {"frequency_cm-1": 12, "symmetry": "Au (∥ b)", "relative_intensity": 0, "raman_active": false, "kinetic_energy": "Bi 71%, S 20%"}, {"frequency_cm-1": 32, "symmetry": "Bu (⊥ b)", "relative_intensity": 2, "raman_active": false, "kinetic_energy": "Bi 64%, S 26%"}, {"frequency_cm-1": 34, "symmetry": "Bg", "relative_intensity": null, "raman_active": true, "kinetic_energy": "Bi 98%"}, {"frequency_cm-1": 47, "symmetry": "Bg", "relative_intensity": null, "raman_active": true, "kinetic_energy": "Bi 98%"}, {"frequency_cm-1": 54, "symmetry": "Bu (⊥ b)", "relative_intensity": 4, "raman_active": false, "kinetic_energy": "Bi 63%, Zn 20%, S 17%"}, {"frequency_cm-1": 58, "symmetry": "Ag", "relative_intensity": null, "raman_active": true, "kinetic_energy": "Bi 92%"}, {"frequency_cm-1": 77, "symmetry": "Ag", "relative_intensity": null, "raman_active": true, "kinetic_energy": "Bi 91%"}, {"frequency_cm-1": 80, "symmetry": "Au (∥ b)", "relative_intensity": 100, "raman_active": false, "kinetic_energy": "S 40%, Bi 33%, Zn 27%"}, {"frequency_cm-1": 83, "symmetry": "Au (∥ b)", "relative_intensity": 4, "raman_active": false, "kinetic_energy": "S 49%, Bi 26%, Zn 25%"}, {"frequency_cm-1": 86, "symmetry": "Ag", "relative_intensity": null, "raman_active": true, "kinetic_energy": "Bi 88%"}, {"frequency_cm-1": 93, "symmetry": "Ag", "relative_intensity": null, "raman_active": true, "kinetic_energy": "Bi 93%"}, {"frequency_cm-1": 96, "symmetry": "Bu (⊥ b)", "relative_intensity": 22, "raman_active": false, "kinetic_energy": "Zn 39%, S 36%, Bi 25%"}, {"frequency_cm-1": 101, "symmetry": "Bu (⊥ b)", "relative_intensity": 25, "raman_active": false, "kinetic_energy": "Zn 44%, S 44%"}, {"frequency_cm-1": 128, "symmetry": "Ag", "relative_intensity": null, "raman_active": true, "kinetic_energy": "S 93%", "motion": "stretches Zn–S"}, {"frequency_cm-1": 133, "symmetry": "Bg", "relative_intensity": null, "raman_active": true, "kinetic_energy": "S 100%", "motion": "stretches Zn–S"}, {"frequency_cm-1": 158, "symmetry": "Ag", "relative_intensity": null, "raman_active": true, "kinetic_energy": "S 97%"}, {"frequency_cm-1": 168, "symmetry": "Bg", "relative_intensity": null, "raman_active": true, "kinetic_energy": "S 100%"}, {"frequency_cm-1": 177, "symmetry": "Bu (⊥ b)", "relative_intensity": 45, "raman_active": false, "kinetic_energy": "S 52%, Bi 29%, Zn 20%"}, {"frequency_cm-1": 180, "symmetry": "Bu (⊥ b)", "relative_intensity": 10, "raman_active": false, "kinetic_energy": "S 44%, Bi 31%, Zn 24%"}, {"frequency_cm-1": 210, "symmetry": "Bg", "relative_intensity": null, "raman_active": true, "kinetic_energy": "S 98%"}, {"frequency_cm-1": 218, "symmetry": "Bg", "relative_intensity": null, "raman_active": true, "kinetic_energy": "S 99%"}, {"frequency_cm-1": 226, "symmetry": "Au (∥ b)", "relative_intensity": 5, "raman_active": false, "kinetic_energy": "S 99%"}, {"frequency_cm-1": 230, "symmetry": "Au (∥ b)", "relative_intensity": 5, "raman_active": false, "kinetic_energy": "S 99%"}, {"frequency_cm-1": 233, "symmetry": "Ag", "relative_intensity": null, "raman_active": true, "kinetic_energy": "S 95%"}, {"frequency_cm-1": 242, "symmetry": "Bu (⊥ b)", "relative_intensity": 37, "raman_active": false, "kinetic_energy": "S 94%"}, {"frequency_cm-1": 243, "symmetry": "Ag", "relative_intensity": null, "raman_active": true, "kinetic_energy": "S 91%"}, {"frequency_cm-1": 251, "symmetry": "Bu (⊥ b)", "relative_intensity": 10, "raman_active": false, "kinetic_energy": "S 97%"}, {"frequency_cm-1": 261, "symmetry": "Ag", "relative_intensity": null, "raman_active": true, "kinetic_energy": "S 97%"}, {"frequency_cm-1": 274, "symmetry": "Ag", "relative_intensity": null, "raman_active": true, "kinetic_energy": "S 97%"}, {"frequency_cm-1": 279, "symmetry": "Bu (⊥ b)", "relative_intensity": 26, "raman_active": false, "kinetic_energy": "S 81%"}, {"frequency_cm-1": 281, "symmetry": "Bu (⊥ b)", "relative_intensity": 2, "raman_active": false, "kinetic_energy": "S 79%, Zn 18%", "motion": "stretches Zn–S"}, {"frequency_cm-1": 290, "symmetry": "Ag", "relative_intensity": null, "raman_active": true, "kinetic_energy": "S 98%"}, {"frequency_cm-1": 292, "symmetry": "Ag", "relative_intensity": null, "raman_active": true, "kinetic_energy": "S 96%"}, {"frequency_cm-1": 310, "symmetry": "Bu (⊥ b)", "relative_intensity": 1, "raman_active": false, "kinetic_energy": "S 83%"}, {"frequency_cm-1": 335, "symmetry": "Bu (⊥ b)", "relative_intensity": 9, "raman_active": false, "kinetic_energy": "S 64%, Zn 36%", "motion": "stretches Zn–S"}]}}, "ground_state": {"method": "r²SCAN", "program": "dft", "energy_above_hull_meV_per_atom": 68, "magnetic_order": "none"}, "notes_on_the_results": {"notes": ["No line or strength counts as a value, since the structure is unstable.", "The Born charges, as means over directions and each element's atoms, are 4.67 for Bi, 3.00 for Zn and −3.09 for S. A line's dipole needn't follow from the mean Born charges, since their principal values run from 3.42 to 6.38 for Bi, from 1.59 to 4.23 for Zn and from −4.38 to −1.58 for S.", "An imaginary frequency means that in r²SCAN the crystal would distort along that vibration. Moving the atoms along the vibration at 84i cm⁻¹ would lower the space group to C2."]}, "run_times": {"this_property": ["r²SCAN DFPT Γ-point phonons, permittivity and Born charges with their ground state (14 atoms, 54 k-points, further k-points of its own for the field's response): 1.9 min on 16 vCPUs (Intel Xeon)."]}}